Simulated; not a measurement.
{"formula": "V2N", "space_group": "P-31m", "property": "dilute substitutional solute", "of": {"solute": "O", "on_the_site_of": "N"}, "method": {"name": "r²SCAN supercell, relaxed in a fixed cell and corrected for its strain", "program": "dft", "known_error": "In pure non-magnetic metals, plain r²SCAN missed 22 measured heats of solution by 0.13 eV on average and up to 0.5, 32 changes of volume by 0.6 Å³ and up to 3.8, with transition metals' the worst, and 18 bindings with a vacancy by 0.07 eV and up to 0.2, and all three heats at saturation were 0.3 to 0.7 eV too high; no compound was checked."}, "notes": ["One atom of O took the place of one of N in a supercell of 72 atoms that repeats every 9.7 Å, and the atoms were relaxed in the fixed cell. Each of two unlike sites was calculated.", "An element's sites are numbered in the order in which the structure lists them."], "values": {"replaces": "N", "site": ["N", "1a", 0, 0, 0], "heat_of_solution_from_its_element_eV": -4.05, "chemical_potential_of_the_replaced_atom_for_that_heat_from_its_element_eV": -3.22, "heat_of_solution_at_saturation_eV": 0.49, "change_of_volume_Å3_per_solute_atom": 0.4}, "structure": {"cell": {"a": 4.874, "c": 4.519}, "sites": [["V", "6k", 0.3371, 0, 0.2455], ["N", "1a", 0, 0, 0], ["N", "2d", "1/3", "2/3", 0.5]], "relaxed_in": "r²SCAN", "starting_structure": "a calculated one from the Materials Project"}, "ground_state": {"method": "r²SCAN", "program": "dft", "energy_above_hull_meV_per_atom": 0, "magnetic_order": "none"}, "notes_on_the_results": {"notes": ["Its heat of solution on N1 is −4.05 eV, counted from O₂ molecules, so dissolving it gives off heat. That is for the growth of the host that favours the solute most, with a chemical potential, counted from the element at 0 K, of −3.22 eV for N, in equilibrium with solid V₈N from the Materials Project. The heat would be −4.04 eV on N2. At saturation the heat on N1 is 0.49 eV, with chemical potentials, counted from the elements at 0 K, of −4.45 eV for O and −3.13 eV for N, in equilibrium with solid V₅O₆ from our own calculations and solid V₇O₃ from the Materials Project. That heat depends on how stable solid V₅O₆ really is, for which only a predicted structure was used. The higher the heat at saturation, the less dissolves there. The other elements' sites weren't calculated, and may be cheaper.", "With the O on N1, relaxing moves the nearest atoms: 6 V by 0.01 Å outwards. The O stays on the site, and as nearest neighbours has 6 V at 2.00 Å. By the cell's stress and the host's bulk modulus, each atom of O would swell the crystal by 0.4 Å³, or 4% of a mean atom's volume. This state has no moments, and no run started with one on the solute.", "On N2 the O would change the volume by +0.5 Å³, and has 6 V at 2.01 Å.", "No site between the atoms was calculated. Each cell was relaxed again after the O had been pushed 0.3 Å off its place, so that no symmetry could hold it. That gained no more than 0.02 eV. A lower form may still have been missed. Zero-point motion and the entropy of vibrations are left out."]}, "run_times": {"this_property": ["Choice of a supercell: 2 s on 16 vCPUs (AMD EPYC).", "r²SCAN single point, 3 runs (9 atoms, 1,536 k-points): 48 to 49 s each on 4 vCPUs (Intel Xeon), summing to 2.4 min.", "r²SCAN single point, 4 runs (72 atoms): from 47 s (3×3×3 k-mesh, spin-polarised) to 2.5 min (192 k-points) on 16 vCPUs (AMD EPYC), summing to 6.0 min.", "r²SCAN relaxation in a fixed cell, 6 runs (72 atoms, 3×3×3 k-mesh): from 21 s (4 steps) to 3.0 min (5 steps) on 16 vCPUs, summing to 7.8 min.", "Together these used 3.9 vCPU-hours.", "Its runs, timed or not, include those on the perfect crystal, but not any shared ones behind its elements' energies and its competing phases."]}}